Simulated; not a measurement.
{"formula": "Ca3BN3", "space_group": "P4/mmm", "property": "point defect", "of": {"defect": "Ca vacancy", "site": ["Ca", "2h", 0.5, 0.5, 0.2771]}, "method": {"name": "HSE06 supercell at one k-point, with the atoms held where r²SCAN left them after a search in PBEsol, and corrected for its size", "program": "VASP 6.6.1, with our DFT code for the band gap and the permittivities, and pydefect 0.10.1 for the correction", "known_error": "This sort of defect wasn't checked systematically, but donors' levels deeper than 0.1 eV were 0.3 eV from measured ones on average, and anion vacancies' 0.5 eV."}, "notes": ["At a charge of 0 or above, the vacancy's holes can bond the anions around it in many ways. So further starting structures brought those anions together, or moved one towards the empty site. The most promising new structures, if any, were also relaxed in r²SCAN, and count where it finds them clearly lower. A still lower one isn't ruled out.", "A shallow level's depth isn't the hybrid's own, since the model takes its mass and permittivity from the study in r²SCAN."], "caution": "Some of these results are doubtful; see the notes after them.", "values": {"host_band_gap_eV": 1.33, "stable_charges": [0, -1, -2], "transition_levels": [{"charges": "0/-1", "above_valence_band_eV": 0.05, "below_conduction_band_eV": 1.28, "kind": "shallow acceptor"}, {"charges": "-1/-2", "above_valence_band_eV": 0.2, "below_conduction_band_eV": 1.13, "kind": "shallow acceptor"}]}, "structure": {"cell": {"a": 3.548, "c": 8.108}, "sites": [["Ca", "1a", 0, 0, 0], ["Ca", "2h", 0.5, 0.5, 0.2771], ["B", "1b", 0, 0, 0.5], ["N", "1c", 0.5, 0.5, 0], ["N", "2g", 0, 0, 0.334]], "relaxed_in": "r²SCAN", "starting_structure": "a measured one from the Crystallography Open Database"}, "ground_state": {"method": "r²SCAN", "program": "our DFT code", "energy_above_hull_meV_per_atom": 0, "magnetic_order": "none"}, "notes_on_the_results": {"notes": ["Charges from +2 to −2 were calculated, in a supercell of 56 atoms whose images lie 10.0 Å apart. There, at one mean-value k-point, away from Γ, VASP relaxed 22 defect structures with PBEsol, and then, with r²SCAN, the best at each charge that the defect held. A relaxation stops, often at its first step in the second functional, once it is predicted to gain under 4 meV more in the first or 8 meV in the second, and that gain is counted. One that runs out of steps may have up to 50 meV left. The size correction (after Kumagai and Oba) uses a static permittivity of 14.7 to 16.2 by axis. Of two sites it is on the one that is lowest at a charge of −2, by 1.59 eV in PBEsol. Its other charges were started only there, and on another site its levels may differ.", "VASP then ran HSE06 on two of the defect's structures and on the perfect cell, with the atoms held. Those are the states that were stable in r²SCAN or might become so, and the hybrid hasn't tested any other charge. The valence-band top is the perfect cell's highest level, moved by r²SCAN's step from its k-point to the true top, and the gap of 1.3 eV is HSE06's by our DFT code.", "As the Fermi level rises through the gap, the defect's charge goes from 0 to −1, then −2. (0/−1) is shallow: no deeper state of its hole was found, and a hydrogen-like model with a calculated band mass of 0.88 free-electron masses binds it by roughly 0.049 eV. (−1/−2) is shallow: no deeper state of its hole was found, and a hydrogen-like model with a calculated band mass of 0.88 free-electron masses binds it by roughly 0.2 eV. No positive state was found to be stable in the gap.", "Counting from the valence-band top, the study from r²SCAN's energies, in the same gap, has (0/−1) shallow, about 0.049 eV from the valence-band top by a hydrogen-like model; (−1/−2) shallow, about 0.2 eV from the valence-band top by a hydrogen-like model.", "At a charge of −2, its 5 nearest N (at first 2.25 to 2.55 Å away) move about 0.2 Å outwards.", "In HSE06 some of the charge is in a band at a charge of −1, so that state is left out.", "These further numbers aren't settled. A state at a charge of −1 isn't counted, since some of the charge is in a band. If it is counted, then by HSE06's own states, at −1 and −2, (−1/−2) lies 0.32 eV above the valence-band top. The energy of so spread a hole depends on the cell. At its one k-point, the perfect crystal's highest filled level lies 0.15 eV below the valence-band top, and the hole gains up to 0.16 eV by exchange with itself.", "The remaining notes are on the crystal's structure and ground state.", "At its size, the gap in r²SCAN is typically 20 to 40% too narrow, by our tests, and can be under half the real one."]}, "run_times": {"this_property": ["Our DFT code, r²SCAN single point (7 atoms, 100 k-points): 6 s on 4 vCPUs (AMD EPYC).", "Our DFT code, HSE06 single point (7 atoms, 144 k-points): 15 s on 16 vCPUs (AMD EPYC).", "Our DFT code, r²SCAN single point with band energies (7 atoms, 216 k-points, bands at 4 k-points): 6 s on 4 vCPUs (AMD EPYC).", "Our DFT code, r²SCAN DFPT Γ-point phonons, permittivity and Born charges with their ground state (7 atoms, 216 k-points, further k-points of its own for the field's response): 26 s on 16 vCPUs (AMD EPYC).", "pydefect, finite-size charge corrections, 22 runs: 2 to 4 s each on 4 vCPUs (AMD EPYC), summing to 60 s.", "Its runs, timed or not, include those on the perfect crystal, and the semilocal search for the defect's structures."]}}